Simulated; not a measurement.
{"formula": "C3H5N7O7", "space_group": "Pc", "property": "orbital make-up of the electronic states", "method": {"name": "r²SCAN+rVV10, with Löwdin's projections of the states", "program": "our DFT code", "known_error": "In our tests on 61 crystals, our DFT code and VASP agreed within 0.05 eV on a centre and 1 point on a share nine times in ten, but another choice of orbitals often changes a share by 10 to 60% of itself, and typically moves a centre by 0.1 eV, or by 0.3 for an early metal's d and 0.7 for a metal's p."}, "notes": ["Our DFT code projects the states on free atoms' orbitals, made orthogonal by Löwdin's method, and our own script averages over energy, so counts and shares are approximate.", "A shell's centre is the mean energy of the middle 80% of its filled states, over all its element's atoms, and its marks are the means around their 10% and 90% points. Its count includes its share of the bonds, so a formally empty shell has one too.", "Energies are from the valence-band top, and states are counted down to −12 eV. A shell may have gaps between its marks, so its centre is a mean and needn't be a level. Weight in a distant band can pull a mark far out, and the centre too.", "The shares of the highest filled and the lowest empty state are means over any states that are degenerate with them. Those within 0.3 eV can differ, since a flatter band nearby can outweigh that state.", "The rest of the states lies in shells that aren't named, such as most elements' outer s, or in no orbital, as between the atoms.", "The remaining notes are on the crystal's structure and ground state.", "In a crystal of molecules, the gap in r²SCAN+rVV10 was typically 35 to 45% narrower than by G₀W₀ in our tests."], "caution": "Some of these results are doubtful; see the notes after them.", "structure": {"cell": {"a": 4.901, "b": 9.988, "c": 9.595, "beta": 116.02}, "sites": [["C", "2a", 0, 0.0049, 0], ["C", "2a", 0.118, 0.1319, 0.031], ["C", "2a", 0.2644, 0.212, 0.5745], ["H", "2a", 0.5634, 0.5025, 0.1853], ["H", "2a", 0.5871, 0.426, 0.3491], ["H", "2a", 0.6506, 0.2716, 0.1969], ["H", "2a", 0.7737, 0.0347, 0.4394], ["H", "2a", 0.8867, 0.4911, 0.8522], ["O", "2a", 0.0101, 0.2047, 0.7188], ["O", "2a", 0.1243, 0.3576, 0.0109], ["O", "2a", 0.1366, 0.4012, 0.6684], ["O", "2a", 0.4323, 0.3983, 0.4959], ["O", "2a", 0.4609, 0.2034, 0.4031], ["O", "2a", 0.6893, 0.2549, 0.9107], ["O", "2a", 0.8221, 0.3355, 0.2463], ["N", "2a", 0.1333, 0.2777, 0.6585], ["N", "2a", 0.2477, 0.0728, 0.5686], ["N", "2a", 0.3902, 0.274, 0.4894], ["N", "2a", 0.4227, 0.1265, 0.1138], ["N", "2a", 0.5061, 0.0034, 0.1399], ["N", "2a", 0.7032, 0.4502, 0.2841], ["N", "2a", 0.9663, 0.2562, 0.9817]], "relaxed_in": "r²SCAN+rVV10", "starting_structure": "a measured one from the Crystallography Open Database"}, "values": {"filled_shells": {"C 2p": {"electrons_per_atom": 2.4, "centre_eV": -5.04, "lower_mark_eV": -10.6, "upper_mark_eV": -0.4}, "H 1s": {"electrons_per_atom": 0.5, "centre_eV": -7.43, "lower_mark_eV": -9.4, "upper_mark_eV": -3.3}, "O 2p": {"electrons_per_atom": 4.4, "centre_eV": -3.19, "lower_mark_eV": -8.1, "upper_mark_eV": -0.7}, "N 2p": {"electrons_per_atom": 2.6, "centre_eV": -6.38, "lower_mark_eV": -9.7, "upper_mark_eV": -1.9}}, "shares_within_0.3_eV_of_the_valence_band_top_percent": {"O 2p": 53, "C 2p": 35, "N 2p": 9, "the rest": 2}, "shares_within_0.3_eV_of_the_conduction_band_bottom_percent": {"O 2p": 47, "N 2p": 39, "C 2p": 11, "the rest": 3}, "shares_of_the_highest_filled_state_percent": {"O 2p": 44, "C 2p": 43, "N 2p": 11, "the rest": 2}, "shares_of_the_lowest_empty_state_percent": {"O 2p": 46, "N 2p": 40, "C 2p": 11, "the rest": 3}}, "ground_state": {"method": "r²SCAN+rVV10", "program": "our DFT code", "energy_above_hull_meV_per_atom": 700, "magnetic_order": "none"}, "notes_on_the_results": {"notes": ["What a shell has below the lowest energy that is counted, as in the 2s bands of N, O and F, is left out, so its count can be short. That limit may run through a band here, so the marks and centres of C 2p may depend on it."]}, "run_times": {"this_property": ["Our DFT code, r²SCAN+rVV10 single point with density of states (44 atoms, 45 k-points, 504-point k-mesh for the density of states): 2.0 min on 16 vCPUs (AMD EPYC)."]}}